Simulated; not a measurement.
{"formula": "HoZnAsO", "space_group": "P4/nmm", "property": "refractive index and optical absorption", "method": {"name": "r²SCAN by independent particles, moved to HSE06's gap, without excitons, local fields, phonons or spin–orbit coupling", "program": "our DFT code", "known_error": "We have no test with 4f electrons held in the core, and in our tests on 54 other crystals with direct gaps over 1.2 eV, it missed the refractive index measured below the gap by 3% on average."}, "notes": ["The 4f electrons of Ho are held in the core, so every transition from or to them is missing, and the real crystal can absorb light below these onsets.", "The onsets share the error of HSE06's gap. In our tests on six semiconductors with 4f electrons in the core, HSE06's gap was narrower than the measured one, mostly an edge of absorption, by 0.35 eV on average and by up to 0.6.", "The remaining notes are on the crystal's structure and ground state.", "Ho is calculated as trivalent, with its 4f electrons held in the core, so their moment and levels are left out. Its PAW file is pslibrary's, regenerated with an added f projector that was set by agreement with VASP.", "The gap in r²SCAN is typically 20 to 30% too narrow, by our tests."], "caution": "Some of these results are doubtful; see the notes after them.", "values": {"refractive_index_at_long_wavelengths": 3.03, "electronic_permittivity": 9.18, "refractive_index_at_589_nm": 3.41, "refractive_index_at_589_nm_by_polarisation": {"across c": 3.51, "along c": 3.18}, "birefringence_at_long_wavelengths": 0.169, "birefringence_at_589_nm": 0.334, "abbe_number": null, "onset_of_direct_absorption_at_1_per_μm_eV": 2.41, "onset_above_band_gap_eV": 0.66, "onset_of_direct_absorption_at_10_per_μm_eV": 2.92, "direct_absorption_at_589_nm_per_μm": 0.072, "efficiency_of_an_ideal_solar_cell_0.5_μm_thick_by_direct_absorption_percent": 10.1}, "structure": {"origin_choice": 2, "cell": {"a": 3.913, "c": 8.84}, "sites": [["Ho", "2c", 0.25, 0.25, 0.3788], ["Zn", "2a", 0.75, 0.25, 0], ["As", "2c", 0.25, 0.25, 0.8179], ["O", "2b", 0.75, 0.25, 0.5]], "relaxed_in": "r²SCAN", "starting_structure": "a calculated one, made by putting other elements into a structure from the Materials Project or the Crystallography Open Database and relaxing it with the learned potential PET-OMat"}, "ground_state": {"method": "r²SCAN", "program": "our DFT code", "energy_above_hull_meV_per_atom": 0, "magnetic_order_without_4f_moments": "none"}, "notes_on_the_results": {"notes": ["Every transition is moved up by 0.19 eV, which makes the least direct gap 1.76 eV, as in HSE06. That is also its band gap, to within 0.02 eV.", "The transition across r²SCAN's least direct gap, at Γ, is forbidden or nearly so: its Kane energy 2|p|²/m is under 0.01 eV. The first transition at that point whose mean Kane energy is 1 eV or more lies 0.60 eV higher.", "Direct absorption that is under 1 per μm, but can still matter in a thick piece, begins at the least direct gap of 1.76 eV.", "Some polarisation reaches 1 per μm at 2.39 eV, and at 2.95 eV all of them do, a spread of 0.56 eV. By axis, it is first reached at 2.39 eV across c and 2.95 eV along c.", "Up to 9 eV, the mean ε₂, smoothed by 0.1 eV, has peaks of 8.8 at 3.2 eV and 25 at 4.5 eV.", "Light of 589 nm lies above the direct gap, so the index there is the real part of a complex one, which we haven't tested and which can change fast with the wavelength. The mean index rises by 0.4219 from 656 to 486 nm, for an Abbe number of 5.7, which doesn't count, since the crystal absorbs at or near those wavelengths.", "Sunlight (AM1.5G) offers 21.0 mA/cm² above the band gap of 1.75 eV, of which a film 500 nm thick on a mirror, with no reflection at its front, absorbs 7.7. With only the radiative loss of a perfect absorber with that gap, a film's efficiency would be 10.1%."]}, "run_times": {"this_property": ["Our DFT code, HSE06 single point with band energies (8 atoms, 64 k-points, bands at 1 k-point): 29 s on 16 vCPUs (Intel Xeon).", "Our DFT code, r²SCAN single point with independent-particle optics, 2 runs (8 atoms, 128 k-points): 15 s (1 k-point for the optics, 23 empty bands) and 2.1 min (38 empty bands, k·p interpolation between the k-points) on 4 vCPUs (Intel Xeon).", "Together these used 17 vCPU-minutes."]}}